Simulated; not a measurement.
{"formula": "LuAm2TaO6", "space_group": "P2_1/c", "property": "magnetic ordering temperature, exchange couplings and magnons", "method": {"name": "r²SCAN fit to collinear orders' energies, with a classical Monte Carlo", "program": "The DFT code and UppASD 6.0.2", "known_error": "Our tests had too few crystals with such spins to give its error."}, "notes": ["The couplings are from the energies of collinear orders, with the relaxed crystal held. 23 runs were made, in cells of up to 40 atoms. The k-meshes have 32 to 72 points.", "The Curie–Weiss temperature is much rougher than an ordering temperature, and can have the wrong sign where couplings compete.", "With the same couplings, quantum spins S would have mean-field and Curie–Weiss temperatures (S + 1)/S times as large as these classical ones.", "The remaining notes are on the crystal's structure and ground state.", "Rough estimates, from structures that learned potentials relaxed, put some other structures of this formula higher, and DFT didn't calculate them.", "Nearly all the compounds of Am from which the hull is built are copies of like elements' compounds, so a missing competing phase is likelier than usual.", "A partly filled 5f shell has several states in r²SCAN, and a calculation can end in one that is up to 0.1 eV per atom above the lowest, with another gap and another ranking of the magnetic orders. In our tests against measurement, r²SCAN bound trivalent americium too weakly, by about 0.8 eV for each Am atom, and tetravalent by 0.4. So it can make americium divalent where it really isn't.", "The ground state's moments on americium are the spins alone, without the orbital moments that spin–orbit coupling brings. In trivalent americium, the usual kind, the orbital moment cancels the spin, so americium may really have no moment.", "r²SCAN puts the filled 5f levels of americium too high and the empty ones too low, so the real gap may be much wider than r²SCAN's, as it was by 1.5 to 2 eV in our tests of three dioxides.", "The ground state's two gaps alone don't show whether spin–orbit coupling has inverted the bands.", "With spin–orbit coupling a gap in r²SCAN is usually too narrow, unless the bands are inverted, so it needn't be nearer the real one than the gap without.", "r²SCAN can choose the wrong magnetic order, or give one to a crystal that really has none."], "caution": "Some of these results are doubtful; see the notes after them.", "structure": {"cell": {"a": 5.75, "b": 5.841, "c": 9.956, "beta": 124.94}, "sites": [["Lu", "2a", 0, 0, 0], ["Am", "4e", 0.2644, 0.0431, 0.7503], ["Ta", "2d", 0.5, 0, 0.5], ["O", "4e", 0.1731, 0.0225, 0.263], ["O", "4e", 0.2732, 0.7037, 0.0467], ["O", "4e", 0.3499, 0.226, 0.0504]], "relaxed_in": "r²SCAN", "starting_structure": "a guess, made by putting other elements into another crystal's structure, with its cell estimated from like compounds, by learned potentials and a fit to DFT's volumes"}, "values": {"neel_temperature_K": null}, "ground_state": {"method": "r²SCAN", "program": "dft", "energy_above_hull_meV_per_atom": 0, "magnetic_order": "antiferromagnetic"}, "notes_on_the_results": {"notes": ["Because of the f moments of Am, none of the figures below is given as a value.", "They are fitted to E = −Σ J e·e over pairs of unit vectors, so a positive J favours parallel spins. There are 14 couplings, out to 7.0 Å, which take in those of longer bonds. The fit misses the energies by 0.16 meV per spin, where those energies span 19 meV per spin. The spins are Am 7.0 μB, by the orders' net moments. Spin–orbit coupling is left out, and the functional describes the f moments of Am badly, so what follows may be far from the truth.", "The chief couplings in meV, each with the first atom's number of such neighbours and how their spins lie: Am–Am −2.71 (2 at 3.99 Å, opposed), −2.65 (1 at 4.11 Å, opposed), −1.04 (1 at 4.11 Å, opposed), −1.87 (2 at 4.21 Å, opposed), +0.57 (2 at 5.53 Å, parallel), +0.22 (2 at 5.56 Å, parallel), +0.82 (2 at 5.75 Å, parallel), +0.70 (2 at 5.84 Å, parallel), +0.34 (2 at 6.04 Å, parallel), +0.28 (2 at 6.06 Å, parallel), −3.53 (1 at 6.72 Å, opposed), −1.49 (1 at 6.72 Å, opposed), −0.84 (1 at 6.92 Å, opposed), −0.58 (1 at 6.95 Å, opposed).", "All of one atom's couplings add up to: Am +25.1 meV. In such a sum each counts as positive where it favours this order. In the model, parallel spins lie 19 meV per spin above this order, with the structure held.", "In the model this order is stable against every small turn, so no spiral, canting or other order lies lower.", "In a classical Monte Carlo (UppASD) it orders at 80 K, against 97 K in mean field. The Curie–Weiss temperature is −52 K for these classical spins.", "Magnons, by UppASD's linear spin-wave theory without anisotropy: their band is 8.2 meV wide, and long waves travel at 3.0 km/s in the fastest direction and 2.5 in the slowest."]}, "run_times": {"this_property": ["r²SCAN single point, 23 runs (spin-polarised): from 37 s (20 atoms, 72 k-points) to 3.0 min (40 atoms, 32 k-points) on 16 vCPUs, summing to 36 min.", "UppASD, classical Heisenberg Monte Carlo temperature scan with the model's ground state and spin waves (4 spins and 44 couplings per cell, supercells of some thousands of spins): 30 s on 16 vCPUs (AMD EPYC).", "Together these used 9.6 vCPU-hours."]}}